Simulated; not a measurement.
{"formula": "Sc2Mg2Ag2AuIn", "space_group": "P-4m2", "property": "orbital make-up of the electronic states", "method": {"name": "r²SCAN, with Löwdin's projections of the states", "program": "our DFT code", "known_error": "In our tests on 61 crystals, our DFT code and VASP agreed within 0.05 eV on a centre and 1 point on a share nine times in ten, but another choice of orbitals often changes a share by 10 to 60% of itself, and typically moves a centre by 0.1 eV, or by 0.3 for an early metal's d and 0.7 for a metal's p."}, "notes": ["Our DFT code projects the states on free atoms' orbitals, made orthogonal by Löwdin's method, and our own script averages over energy, so counts and shares are approximate.", "A shell's centre is the mean energy of the middle 80% of its filled states, over all its element's atoms, and its marks are the means around their 10% and 90% points. Its count includes its share of the bonds, so a formally empty shell has one too.", "Energies are from the Fermi level, and states are counted down to −12 eV, or −17 for Sc 3d, In 5s and In 5p. A shell may have gaps between its marks, so its centre is a mean and needn't be a level. Weight in a distant band can pull a mark far out, and the centre too.", "Densities of states are of both spins, and are converged to about 5%, except beside narrow peaks and in dips. Those at the Fermi level are averaged over about 0.1 eV, so beside a steep edge they take in its tail.", "The rest of the states lies in shells that aren't named, such as most elements' outer s, or in no orbital, as between the atoms. Most metals' empty p shells aren't projected on, so their neighbours' counts and shares take in part of that weight.", "The d shell of Sc is wide enough to take in part of the neighbours' states, so its weight in the filled states and at the Fermi level can be too high.", "These states are calculated without spin–orbit coupling, which would split Au 5d and In 5p."], "structure": {"cell": {"a": 4.77, "c": 6.831}, "sites": [["Sc", "2g", 0, 0.5, 0.2358], ["Mg", "2g", 0, 0.5, 0.7606], ["Ag", "1a", 0, 0, 0], ["Ag", "1c", 0.5, 0.5, 0.5], ["Au", "1b", 0.5, 0.5, 0], ["In", "1d", 0, 0, 0.5]], "relaxed_in": "r²SCAN", "starting_structure": "a calculated one from the Open Quantum Materials Database"}, "values": {"filled_shells": {"Sc 3d": {"electrons_per_atom": 2.0, "centre_eV": -1.82, "lower_mark_eV": -5.5, "upper_mark_eV": -0.2}, "Ag 4d": {"electrons_per_atom": 9.8, "centre_eV": -5.25, "lower_mark_eV": -5.8, "upper_mark_eV": -4.5}, "Au 5d": {"electrons_per_atom": 9.7, "centre_eV": -5.02, "lower_mark_eV": -5.8, "upper_mark_eV": -4.2}, "In 5s": {"electrons_per_atom": 1.4, "centre_eV": -5.94, "lower_mark_eV": -7.7, "upper_mark_eV": -2.5}, "In 5p": {"electrons_per_atom": 3.2, "centre_eV": -2.42, "lower_mark_eV": -5.4, "upper_mark_eV": -0.6}}, "states_at_the_fermi_level_per_eV_per_atom": 0.47, "mean_states_per_eV_per_atom_in_ranges_from_the_fermi_level": {"−1.5 to 0 eV": 0.48, "−0.3 to 0 eV": 0.5, "0 to 0.3 eV": 0.41, "0 to 1.5 eV": 0.45}, "shares_at_the_fermi_level_percent": {"Sc 3d": 55, "In 5p": 10, "Ag 4d": 3, "Au 5d": 2, "In 5s": 1, "the rest": 29}, "states_at_the_fermi_level_per_eV_per_atom_of_its_element": {"Sc 3d": 1.03, "Ag 4d": 0.06, "Au 5d": 0.076, "In 5s": 0.022, "In 5p": 0.38}}, "ground_state": {"method": "r²SCAN", "program": "our DFT code", "energy_above_hull_meV_per_atom": 23, "magnetic_order": "none"}, "notes_on_the_results": {"notes": ["Within 1.5 eV of the Fermi level the density of states, per eV and atom and averaged over about 0.1 eV, is highest (1.13) at the upper end of that range. Within 1.5 eV of the Fermi level it is lowest (0.32) at +0.40 eV."]}, "run_times": {"this_property": ["Our DFT code, r²SCAN single point with density of states (8 atoms, 320 k-points, 1,960-point k-mesh for the density of states): 26 s on 16 vCPUs (AMD EPYC)."]}}